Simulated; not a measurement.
{"formula": "Sr2ZnF6", "space_group": "Cmce", "property": "surface energy and band edges", "of": {"face": "(0 1 1)", "terminations": ["F (out of 3 F), with half a plane of Sr at 0.32 Å, half a plane of Zn2F6 at 1.18 Å and 2 Sr at 2.03 Å beneath it as cut", "half a plane of Zn2F6, with half a plane of Sr at 0.86 Å, 2 F (out of 3 F) at 1.12 Å and 3 F at 1.56 Å beneath it as cut"]}, "method": {"name": "r²SCAN on a slab", "program": "dft"}, "notes": ["The cut isn't flat, but goes round some atoms.", "The cut breaks 18.3 Sr–F (2.39 to 2.88 Å) and 4.3 Zn–F (2.09 Å) bonds per nm², for the two new faces together.", "The slab's two sides differ, so its energy and stress are their means, and any pair of numbers is in the order of the terminations.", "The slab is bare and stoichiometric. A learned potential (PET-OMat) chose its cut.", "The remaining notes are on the crystal's structure and ground state.", "The gap of a halide in r²SCAN is typically 25 to 35% too narrow, by our tests."], "caution": "Some of these results are doubtful; see the notes after them.", "values": {"mean_surface_energy_J_per_m2": null, "ionisation_energy_eV": null, "electron_affinity_eV": null}, "structure": {"cell": {"a": 5.466, "b": 15.97, "c": 5.764}, "sites": [["Sr", "8f", 0, 0.1586, 0.4989], ["Zn", "4a", 0, 0, 0], ["F", "8e", 0.25, 0.0414, 0.25], ["F", "8e", 0.25, 0.2428, 0.25], ["F", "8f", 0, 0.1147, 0.8986]], "relaxed_in": "r²SCAN", "starting_structure": "a calculated one from the Alexandria database", "slab": {"atoms": 108, "thickness_A": 16.3, "surface_cell": {"a": 5.47, "b": 16.98, "gamma": 90.0}}}, "ground_state": {"method": "r²SCAN", "program": "dft", "energy_above_hull_meV_per_atom": 31, "magnetic_order": "none"}, "notes_on_the_results": {"notes": ["As cut, the slab has an electric field inside, from a polar cut or from charge that passes between its sides, and it wasn't relaxed. Another termination of this face needn't have one. Such a field tilts a slab's levels, and makes its energy depend on its thickness. So its figures are unreliable, and none is given as a value."], "on_the_method": {"known_error": "None applies, since it gives no value."}}, "run_times": {"this_property": ["The learned potential PET-OMat, first guess at the structure, which DFT may not use (18 atoms): 12 s on 4 vCPUs (AMD EPYC).", "The learned potential PET-OMat, screening and relaxations of candidate slabs, 4 runs (at most 128 atoms): from 2.8 min (1 face) to 13 min (13 faces) on 16 vCPUs, summing to 22 min.", "r²SCAN single point, 13 runs: from 18 s (72 atoms, 3 k-points, cell with vacuum) to 6.4 min (108 atoms, 40 k-points, cell with vacuum) on 16 vCPUs (AMD EPYC), summing to 18 min.", "r²SCAN single point, 5 runs: from 13 s (18 atoms, 4×4×4 k-mesh) to 45 s (36 atoms, 16 k-points, cell with vacuum) on 4 vCPUs (AMD EPYC), summing to 2.0 min.", "r²SCAN relaxation in a fixed cell, 6 runs (cell with vacuum): from 14 s (36 atoms, 9 k-points, 6 steps) to 2.5 min (126 atoms, 4 k-points, 8 steps) on 16 vCPUs, summing to 7.0 min.", "r²SCAN single point with band energies, 3 runs (cell with vacuum): from 78 s (54 atoms, 16 k-points, bands at 28 k-points) to 3.6 min (126 atoms, 6 k-points, bands at 17 k-points) on 16 vCPUs, summing to 8.2 min.", "r²SCAN single point with band energies (18 atoms, 36 k-points, bands at 1 k-point): 10 s on 4 vCPUs (AMD EPYC).", "HSE06 single point with band energies (18 atoms, 36 k-points, bands at 1 k-point): 16 s on 16 vCPUs (AMD EPYC).", "HSE06 single point with band energies (18 atoms, 36 k-points, bands at 1 k-point): 27 s on 16 vCPUs (AMD EPYC).", "HSE06 single point, 3 runs (cell with vacuum): from 45 s (36 atoms, 9 k-points) to 77 s (72 atoms, 3 k-points) on 16 vCPUs (AMD EPYC), summing to 3.2 min.", "Together these used 16 vCPU-hours.", "These runs were for 4 cuts of its faces together."]}}